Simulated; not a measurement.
{"formula": "Mn2Sb", "space_group": "P4/nmm", "property": "relaxed structure and ground state", "method": {"name": "BLYP", "program": "dft", "in_general": "The crystal is relaxed with density functional theory in a plane-wave PAW code, using BLYP, a GGA functional, with spin. DFT starts from a learned potential's guess (PET-MAD or PET-OMat) where that lies near the starting structure, and from the starting structure too where the guess goes far. A few collinear magnetic orders are tried wherever a moment survives, and the relaxation keeps the starting symmetry unless such an order lowers it. All this is at 0 K, for perfectly ordered crystals, without zero-point energy, spin–orbit coupling, a Hubbard U or long-range dispersion forces."}, "structure": {"origin_choice": 2, "cell": {"a": 4.027, "c": 6.591}, "sites": [["Mn", "2a", 0.75, 0.25, 0], ["Mn", "2c", 0.25, 0.25, 0.2708], ["Sb", "2c", 0.25, 0.25, 0.7073]], "relaxed_in": "BLYP", "starting_structure": "a measured one from the Crystallography Open Database", "before_relaxation": {"space_group": "P4/nmm", "origin_choice": 2, "cell": {"a": 4.078, "c": 6.557}, "sites": [["Mn", "2a", 0.75, 0.25, 0], ["Mn", "2c", 0.25, 0.25, 0.2897], ["Sb", "2c", 0.25, 0.25, 0.7207]]}}, "values": {"volume_Å3_per_atom": 17.81, "density_g_per_cm3": 7.2, "formation_energy_eV_per_atom": 0.148, "band_gap_eV": 0.0, "magnetic_order": "ferrimagnetic", "net_spin_moment_μB_per_formula_unit": 1.28, "largest_atomic_spin_moment_μB": 3.49}, "measured": ["Measured at an unlisted temperature: a = 4.078 Å and c = 6.557 Å (Zeitschrift für Kristallographie 171, 23, 1985; COD 9008320). The relaxed volume is 2.0% smaller. In the measured cell, the relaxed fractional coordinates put every atom within 0.13 Å of its measured place."], "notes_on_the_results": {"notes": ["Relaxed Mn₂Sb: space group P4/nmm, 6 atoms in the primitive cell, 17.81 Å³ per atom, 7.20 g/cm³", "Neighbours: Mn1 has 8 Mn (4 at 2.69 and 4 at 2.85 Å) and 4 Sb at 2.79 Å [cuboctahedron]. Mn2 has 4 Mn at 2.69 Å and 5 Sb (4 at 2.85 and 1 at 2.88 Å). Sb has 9 Mn (4 at 2.79, 4 at 2.85 and 1 at 2.88 Å). The shortest Sb–Sb distance is 3.95 Å.", "Formation energy: 0.148 eV per atom, from α-Mn (space group I-43m, taken as ferrimagnetic, unlike the real metal) and rhombohedral Sb (space group R-3m).", "Magnetism: ferrimagnetic, with a net moment of 1.28 μB per formula unit (μ₀M = 0.278 T). Spins are opposed in all of the Mn1–Mn2 pairs at 2.69 Å and in none of the Mn1–Mn1 pairs at 2.85 Å. The moments within atomic spheres, whose radii are about 0.4 of each atom's shortest bond and so grow with it, are Mn1 −2.35, Mn2 3.49 μB.", "This is the lowest state found from 20 collinear starts. On the structure relaxed from parallel spins, rougher runs with fewer k-points give the states these energies in meV per Mn, by the share of pairs that are opposed: this order (all of Mn1–Mn2 at 2.77 Å, none of Mn2–Mn2 at 4.00 Å and all of Mn1–Mn2 at 5.13 Å), −107; all of Mn1–Mn2 at 2.77 Å, all of Mn2–Mn2 at 4.00 Å and none of Mn1–Mn2 at 5.13 Å, −86; half of Mn1–Mn2 at 2.77 Å, all of Mn2–Mn2 at 4.00 Å and half of Mn1–Mn2 at 5.13 Å, −44; parallel, 0. With each relaxed and with the full k-points, this state lies 115 meV per Mn below parallel spins. The list leaves out further states, from −40 up.", "Band gap (BLYP): none, so it is a metal. The density of states at the Fermi level, averaged over about 0.1 eV, is 0.75 per eV per atom. Its spin polarisation is 27%, in favour of the majority spin."]}, "run_times": {"this_calculation": ["BLYP single point, 24 runs (spin-polarised): from 4 s (6 atoms, 96 k-points) to 13 s (12 atoms, 147 k-points, light settings) on 4 vCPUs (AMD EPYC), summing to 3.5 min.", "BLYP relaxation, 2 runs (6 atoms, 384 k-points, spin-polarised, 6 steps): 12 to 13 s each on 4 vCPUs (AMD EPYC).", "BLYP relaxation (6 atoms, 384 k-points, spin-polarised, 9 steps): 29 s on 16 vCPUs (AMD EPYC).", "BLYP single point (6 atoms, 294 k-points, spin-polarised, light settings): 84 s on 4 vCPUs (AMD EPYC).", "BLYP single point with band energies (6 atoms, 810 k-points, bands at 193 k-points, spin-polarised): 13 s on 4 vCPUs (AMD EPYC).", "Together these used 30 vCPU-minutes."]}}